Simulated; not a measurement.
{"formula": "Rb2AgYF6", "space_group": "P2_1/c", "property": "band gap", "method": {"name": "HSE06, without phonons or spin–orbit coupling, but for the values that name the coupling", "program": "dft"}, "notes": ["Coordinates of k are in the reciprocal axes of the conventional cell."], "values": {"band_gap_eV": 5.07, "gap_type": "indirect", "valence_top_at": "zone-boundary point k = (0, 0.5, 0.5)", "conduction_bottom_at": "Γ", "least_direct_gap_eV": 5.25, "least_direct_gap_at": "Γ", "band_gap_with_spin_orbit_eV": 5.0}, "structure": {"cell": {"a": 6.391, "b": 6.427, "c": 11.026, "beta": 125.18}, "sites": [["Rb", "4e", 0.2419, 0.0332, 0.7491], ["Ag", "2a", 0, 0, 0], ["Y", "2d", 0.5, 0, 0.5], ["F", "4e", 0.1968, 0.199, 0.4664], ["F", "4e", 0.2658, 0.7301, 0.462], ["F", "4e", 0.3338, 0.02, 0.2649]], "relaxed_in": "r²SCAN", "starting_structure": "a calculated one from the Open Quantum Materials Database"}, "ground_state": {"method": "r²SCAN", "program": "dft", "energy_above_hull_meV_per_atom": 39, "band_gap_eV": 3.61, "magnetic_order": "none"}, "notes_on_the_results": {"notes": ["The gap with spin–orbit coupling is HSE06's, less the 0.07 eV that the coupling takes from the gap in r²SCAN on this structure."], "on_the_method": {"known_error": "In our tests on ten ionic halides to which it gave 4 to 6 eV, HSE06 was 1.1 to 2.6 eV narrower than the measured band gap."}}, "run_times": {"this_property": ["HSE06 single point with band energies (20 atoms, 18 k-points, bands at 7 k-points): 26 s on 16 vCPUs (Intel Xeon).", "r²SCAN+SOC single point with band energies (20 atoms, 24 k-points, with a search for the band edges over many further k-points): 42 s on 16 vCPUs (Intel Xeon).", "Together these used 18 vCPU-minutes.", "Of these, the runs added for a study of the band edges with spin–orbit coupling (methods run: r²SCAN+SOC) used 11 vCPU-minutes.", "A calculation may also rest on runs that weren't added for it."]}}